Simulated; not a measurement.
{"formula": "CaLaSn6", "space_group": "P4/mmm", "property": "Bader charges", "method": {"name": "r²SCAN, with Bader's analysis of the density", "program": "our DFT code", "known_error": "In our tests on over 100 crystals, our DFT code's and VASP's mean charges of an element differed by 0.01 e in the median, and by about 0.3 e at most, in perchlorates, where our DFT code's match a calculation with all the electrons."}, "notes": ["Sites are numbered by element in the order of the structure's list, and are given only where an element's atoms differ by 0.05 e or more.", "A Bader charge is not an oxidation state: in a salt it's usually smaller, and in an alloy it also counts how the atoms share the space.", "Our own script averages the atoms' charges, and gives any maximum of the density on a bond between two like atoms of a non-metal or metalloid to those atoms.", "Electrons between the atoms, as in an electride, count as an atom's unless the density has a maximum there.", "The values leave out spin–orbit coupling.", "The remaining notes are on the crystal's structure and ground state.", "r²SCAN puts grey tin, the reference for Sn, about 0.1 eV per atom too far below white tin, the metal (against the real difference in Mehl et al., arXiv:2010.07168). So a metal's formation energy can be about 0.1 eV too high for each Sn atom, as our fit to measured intermetallics also finds, with a wide scatter. That changes its energy above the hull only where elemental Sn is a competing phase."], "values": {"mean_charges_e": {"Ca": 1.33, "La": 1.34, "Sn": -0.45}, "charges_of_unlike_sites_e": {"Sn1": -0.42, "Sn2": -0.49, "Sn3": -0.44}, "mean_basin_volumes_Å3": {"Ca": 14.4, "La": 23.1, "Sn": 29.9}}, "structure": {"cell": {"a": 4.76, "c": 9.58}, "sites": [["Ca", "1a", 0, 0, 0], ["La", "1b", 0, 0, 0.5], ["Sn", "1c", 0.5, 0.5, 0], ["Sn", "1d", 0.5, 0.5, 0.5], ["Sn", "4i", 0, 0.5, 0.2446]], "relaxed_in": "r²SCAN", "starting_structure": "a calculated one from the Alexandria database"}, "ground_state": {"method": "r²SCAN", "program": "our DFT code", "energy_above_hull_meV_per_atom": 28, "magnetic_order": "none"}, "run_times": {"this_property": ["Our DFT code, r²SCAN single point with Bader charges (8 atoms, 432 k-points): 14 s on 4 vCPUs (AMD EPYC)."]}}